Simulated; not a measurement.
{"property": "hyperfine couplings of a paramagnetic defect, as ESR and ENDOR would see them", "host": "Hf₀.₅Zr₀.₅O₂ in hafnia's polar orthorhombic form, with Hf and Zr in alternate (001) planes", "formula": "HfZrO4", "defect": "Ga on a site of Hf next to an interstitial H", "symbol": "Ga_Hf–H_i", "charge": -1, "spin_S": "1/2", "method": "Every coupling is calculated by DFT, and not measured, in the plane-wave PAW program VASP 6.6.1 (a patched build), with the tensors as in Szász, Hornos, Marsman and Gali (Phys. Rev. B 88, 075202). Each is under its method's name: the screened hybrid HSE06; DD-PBE0, an unscreened hybrid with a share of 1/ε∞ = 0.205 of exact exchange (with ε∞ from r²SCAN in our DFT code); the meta-GGA r²SCAN; or the GGA PBEsol. With less exact exchange a trapped carrier tends to spread further. The cell has 144 sites, on r²SCAN's lattice from our DFT code, with the Γ point alone, a cutoff of 405 eV and the PAW files Ga_d_GW, H, Hf_sv, O and Zr_sv_GW. The starting structure and the spin came from an earlier search over sites, shapes and spins, in r²SCAN and HSE06 in our DFT code. HSE06 relaxed it at that spin, aiming at forces under 0.05 eV/Å. Each method was then made self-consistent at that one structure and spin, from HSE06's orbitals. The contact term includes VASP's perturbative term for the core's polarisation at O, which VASP finds with a GGA's potential in every method. It leaves out the frozen core's polarisation at Ga, Hf and Zr. No quadrupole coupling is given for Hf, as the field gradient there depends too much on the PAW file or on spin–orbit coupling. The calculation is scalar-relativistic, with no spin–orbit coupling, and so has no g shift and no orbital term. It has no vibrations either. Nuclear spins, moments and abundances are from EasySpin's table, after Stone (IAEA INDC(NDS)-0658 and 0650).", "lab_check": "For nuclei other than transition-metal guests' own, the method passed its check against 73 measured couplings of 45 centres: HSE06's median error in a coupling's size was 7%, with 65 within 30%. DD-PBE0's was 7%, r²SCAN's 10% and PBEsol's 19%. HSE06's median error in 16 measured quadrupole couplings' sizes was 8%, and 58 of 71 centres had the point group of their source's model. Signs weren't checked, and many of the measured values were read from abstracts or from others' tables. Another 8 measured centres have no finished calculation.", "known_error": "In tests in HSE06 on a few centres, the largest coupling of the atom with the most spin changed by up to 7% in a cell twice as large (5 centres, in SiC, AlN, Si₃N₄ and HfO₂), by up to 3% with a higher cutoff and finer grids (9 centres), and by under 1% when relaxed further (10). In the first two of those tests, weaker couplings changed by up to 11% and 6%. All of those were at the Γ point. For five more centres in smaller cells of InGaZnO₄, In₂O₃ and ZnO, three of them at a mean-value point, the higher cutoff and finer grids changed none by over 4%. In narrower gaps the spin reaches further, and the errors are larger: for Se⁺ in Si, in PBEsol, 512 sites on a mesh changed the nearest Si's coupling by about 20%, and a weaker one by over a factor of two. Each PAW file was tested on a few small radicals or free ions, against all-electron X2C in PySCF in the same functional, with the coupling's operator by our own code. Each isotope below has VASP's error in a for the worst test with s-like spin, and for the worst with pure p or d spin, whose a comes from polarisation alone, where there was such a test. Those errors are percentages of the all-electron HSE06 value, and a positive one lies on the side away from zero. With p or d spin, much of r²SCAN's and PBEsol's difference from HSE06 in a is this error in the core's treatment, so b and the atoms' spins compare the functionals more fairly. The field gradients weren't tested in that way. Quadrupole couplings of B, Zn, Ga, Ge and In may be somewhat off. Searching 61 defects again, with three times the random moves, found a lower state at 7 of their 183 stable charges (4%).", "definitions": "Couplings are for H = S·A·I, with the state's whole spin S, and include the sign of the isotope's magnetic moment. The isotropic part a is the contact term. The axial part b is half of the dipolar principal value of largest size, so an axial tensor has a + 2b along its axis and a − b across it. At g = 2, 28.0 MHz splits a line by 1 mT. Vzz is the electric field gradient's principal value of largest size, and η is |Vxx − Vyy|/|Vzz|. In the methods other than HSE06, b and Vzz are from the principal values whose axes lie nearest to HSE06's. An atom's spin is the net spin, in electrons, of all the space that is nearer to it than to any other atom, so a vacancy's is shared among its neighbours. The parts by angular momentum are those within its PAW sphere, which misses much of a diffuse orbital and can take in some of a neighbour's. Places are in Å from the defect's middle. They and the axes are in the Cartesian frame of the primitive cell below. A small v is a vacancy.", "notes": ["In the search this charge was never the lowest, at any Fermi level in the gap, so it would be seen only out of equilibrium, as after light or irradiation.", "A small a of Zr is rough, and wasn't used in finding the point group. The couplings were calculated with VASP's fine grid doubled. "], "structure_in_HSE06": {"in_words": "One H lies between the sites, with 1 O at 1.02 Å. One Ga lies 0.55 Å from a 7-fold site of Hf, with 3 O at 1.87 to 1.99 Å and 1 H at 1.90 Å. Those two atoms are 1.90 Å apart.", "atoms_as_element_x_y_z_spin": ["H 0.45 -0.68 -0.49 0.23", "Ga -0.45 0.68 0.49 0.31", "O 0.99 -1.22 -1.17 0.09", "O -1.12 2.11 -0.50 0.06", "O 0.32 1.36 2.10 0.03", "O -1.64 -0.62 1.42 0.06", "O 1.14 -1.13 1.50 0.03", "O 1.59 1.42 -0.68 0.04", "O -1.91 -0.82 -1.23 0.02", "Hf 2.49 -2.05 0.20 0.01", "Zr -0.59 -2.04 -2.41 0.01", "Zr 2.11 0.38 -2.35 0.01", "O -2.30 2.04 1.97 0.00", "O -1.08 -3.06 -0.57 0.00"]}, "spin_on_all_atoms_by_element": {"HSE06": {"Ga": 0.32, "H": 0.23, "Hf": 0.02, "O": 0.38, "Zr": 0.04}, "DD-PBE0": {"Ga": 0.31, "H": 0.23, "Hf": 0.03, "O": 0.39, "Zr": 0.05}, "r²SCAN": {"Ga": 0.31, "H": 0.23, "Hf": 0.03, "O": 0.39, "Zr": 0.06}, "PBEsol": {"Ga": 0.28, "H": 0.2, "Hf": 0.03, "O": 0.4, "Zr": 0.07}}, "isotopes": {"⁶⁹Ga": {"I": "3/2", "γ/2π_MHz/T": 10.248, "Q_barn": 0.171, "natural_abundance_percent": 60.108, "tests_on_radicals": {"with s-like spin": {"all_electron_a_in_HSE06_MHz": 1783, "VASP's_error_percent": {"HSE06": -1, "r²SCAN": -3, "PBEsol": 0}}, "with pure p spin": {"all_electron_a_in_HSE06_MHz": -310, "VASP's_error_percent": {"HSE06": 22, "r²SCAN": 31, "PBEsol": 5}}, "VASP's_error_in_b_in_HSE06_percent": -2}}, "¹H": {"I": "1/2", "γ/2π_MHz/T": 42.577, "natural_abundance_percent": 99.9885, "tests_on_radicals": {"with s-like spin": {"all_electron_a_in_HSE06_MHz": 1440, "VASP's_error_percent": {"HSE06": 0, "r²SCAN": 1, "PBEsol": 0}}}}, "¹⁷O": {"I": "5/2", "γ/2π_MHz/T": -5.774, "Q_barn": -0.0256, "natural_abundance_percent": 0.038, "tests_on_radicals": {"with s-like spin": {"all_electron_a_in_HSE06_MHz": -275, "VASP's_error_percent": {"HSE06": 3, "r²SCAN": 15, "PBEsol": 6}}, "with pure p spin": {"all_electron_a_in_HSE06_MHz": -58.8, "VASP's_error_percent": {"HSE06": 5, "r²SCAN": 69, "PBEsol": 19}}, "VASP's_error_in_b_in_HSE06_percent": 2}}, "¹⁷⁷Hf": {"I": "7/2", "γ/2π_MHz/T": 1.728, "Q_barn": 3.37, "natural_abundance_percent": 18.6, "tests_on_radicals": {"with pure d spin": "none", "with s-like spin": {"all_electron_a_in_HSE06_MHz": 511, "VASP's_error_percent": {"HSE06": 10, "r²SCAN": 10, "PBEsol": 12}}, "VASP's_error_in_b_in_HSE06_percent": -7}}, "⁹¹Zr": {"I": "5/2", "γ/2π_MHz/T": -3.975, "Q_barn": -0.176, "natural_abundance_percent": 11.22, "tests_on_radicals": {"with pure d spin": {"all_electron_a_in_HSE06_MHz": 241, "VASP's_error_percent": {"HSE06": 16, "r²SCAN": 58}}, "with s-like spin": {"all_electron_a_in_HSE06_MHz": -255, "VASP's_error_percent": {"HSE06": -12, "r²SCAN": -9, "PBEsol": -10}}, "VASP's_error_in_b_in_HSE06_percent": 0}}}, "about_the_shells": "No symmetry was imposed on the runs. The approximate point group has those of the crystal's operations that keep the nearby atoms within 0.07 Å (0.2 Å in a flexible network, if its bonds match), and the main spins and their couplings within 15%, in HSE06 or on a mesh if one was run. Spins and tensors are averaged over it, since the supercell and its k-point often have less symmetry than the defect. Where they split like nuclei by more than that, the group found is too low. A shell is the nuclei of one element that lie about as far from the defect's middle and whose principal values match within about 5% of the largest, by symmetry or by chance. Its values are their mean, and its place, neighbours and axis are those of one of them. Only the defect's own atoms, those with the most spin and the most strongly coupled are given, and none that lies nearly as close to the defect's image in the next cell. The values are for one frozen structure, whose spin can be gathered on fewer atoms than ESR finds. A real centre that hops or tunnels between like distortions shows their average, and one on another of the host's sites may differ.", "approximate_point_group": "C1", "shells": [{"nucleus": "⁶⁹Ga", "count": 1, "role": "the defect's own and the one with the most spin in HSE06", "place_Å": "-0.45 0.68 0.49", "neighbours": "3 O at 1.87 to 1.99 Å and 1 H at 1.90 Å", "spin_on_each_atom": {"HSE06": 0.315, "DD-PBE0": 0.31, "r²SCAN": 0.307, "PBEsol": 0.285}, "spin_in_its_sphere_in_HSE06": {"s": 0.235, "p": 0.125, "d": 0.011}, "isotropic_a_MHz": {"HSE06": 4679, "DD-PBE0": 4652, "r²SCAN": 4595, "PBEsol": 4351}, "axial_b_MHz": {"HSE06": 78.3, "DD-PBE0": 76.5, "r²SCAN": 77.1, "PBEsol": 65.3}, "principal_values_in_HSE06_MHz": [4836, 4603, 4599], "axis_of_b_in_HSE06": "-0.45 0.70 0.56", "quadrupole_coupling_eQVzz/h_MHz": {"HSE06": 31.9, "DD-PBE0": 31.6, "r²SCAN": 31.3, "PBEsol": 30.0}, "η_in_HSE06": 0.17}, {"nucleus": "¹H", "count": 1, "role": "the defect's own", "place_Å": "0.45 -0.68 -0.49", "from_the_nearest_atom_with_the_most_spin_Å": 1.9, "neighbours": "1 O at 1.02 Å, 1 Ga at 1.90 Å and 1 Hf at 2.56 Å", "spin_on_each_atom": {"HSE06": 0.235, "DD-PBE0": 0.23, "r²SCAN": 0.226, "PBEsol": 0.205}, "spin_in_its_sphere_in_HSE06": {"s": 0.013, "p": 0.02}, "isotropic_a_MHz": {"HSE06": 42.5, "DD-PBE0": 44.9, "r²SCAN": 53.7, "PBEsol": 55.0}, "axial_b_MHz": {"HSE06": 30.7, "DD-PBE0": 30.0, "r²SCAN": 30.6, "PBEsol": 25.3}, "principal_values_in_HSE06_MHz": [104, 12.2, 11.3], "axis_of_b_in_HSE06": "-0.52 0.65 0.55"}, {"nucleus": "¹⁷O", "count": 1, "place_Å": "0.99 -1.22 -1.17", "from_the_nearest_atom_with_the_most_spin_Å": 2.91, "neighbours": "1 H at 1.02 Å, 2 Zr at 2.17 to 2.29 Å and 1 Hf at 2.19 Å", "spin_on_each_atom": {"HSE06": 0.089, "DD-PBE0": 0.087, "r²SCAN": 0.087, "PBEsol": 0.075}, "spin_in_its_sphere_in_HSE06": {"s": 0.008, "p": 0.066}, "isotropic_a_MHz": {"HSE06": -76.3, "DD-PBE0": -74.1, "r²SCAN": -75.7, "PBEsol": -61.7}, "core's_part_of_a_in_HSE06_MHz": 10.9, "axial_b_MHz": {"HSE06": -14.2, "DD-PBE0": -14.0, "r²SCAN": -14.0, "PBEsol": -11.8}, "principal_values_in_HSE06_MHz": [-105, -62.0, -62.0], "axis_of_b_in_HSE06": "-0.57 0.58 0.58", "quadrupole_coupling_eQVzz/h_MHz": {"HSE06": -5.16, "DD-PBE0": -5.18, "r²SCAN": -5.33, "PBEsol": -4.99}, "η_in_HSE06": 0.32}, {"nucleus": "¹⁷O", "count": 1, "place_Å": "-1.64 -0.62 1.42", "from_the_nearest_atom_with_the_most_spin_Å": 1.99, "neighbours": "1 Ga at 1.99 Å, 2 Zr at 2.17 to 2.21 Å and 1 Hf at 2.23 Å", "spin_on_each_atom": {"HSE06": 0.061, "DD-PBE0": 0.062, "r²SCAN": 0.061, "PBEsol": 0.064}, "spin_in_its_sphere_in_HSE06": {"s": 0.008, "p": 0.042}, "isotropic_a_MHz": {"HSE06": -70.4, "DD-PBE0": -70.2, "r²SCAN": -69.9, "PBEsol": -67.7}, "core's_part_of_a_in_HSE06_MHz": 6.2, "axial_b_MHz": {"HSE06": -8.69, "DD-PBE0": -8.8, "r²SCAN": -8.77, "PBEsol": -8.53}, "principal_values_in_HSE06_MHz": [-87.8, -61.8, -61.7], "axis_of_b_in_HSE06": "0.65 0.44 -0.62", "quadrupole_coupling_eQVzz/h_MHz": {"HSE06": -1.42, "DD-PBE0": -1.45, "r²SCAN": -1.46, "PBEsol": -1.56}, "η_in_HSE06": 0.99}, {"nucleus": "¹⁷O", "count": 1, "place_Å": "-1.12 2.11 -0.50", "from_the_nearest_atom_with_the_most_spin_Å": 1.87, "neighbours": "1 Ga at 1.87 Å, 1 Hf at 2.08 Å and 1 Zr at 2.13 Å", "spin_on_each_atom": {"HSE06": 0.056, "DD-PBE0": 0.057, "r²SCAN": 0.056, "PBEsol": 0.059}, "spin_in_its_sphere_in_HSE06": {"s": 0.007, "p": 0.043}, "isotropic_a_MHz": {"HSE06": -57.7, "DD-PBE0": -57.6, "r²SCAN": -57.4, "PBEsol": -55.0}, "core's_part_of_a_in_HSE06_MHz": 6.47, "axial_b_MHz": {"HSE06": -8.86, "DD-PBE0": -9.01, "r²SCAN": -8.98, "PBEsol": -8.92}, "principal_values_in_HSE06_MHz": [-75.4, -48.9, -48.8], "axis_of_b_in_HSE06": "-0.37 0.90 -0.23", "quadrupole_coupling_eQVzz/h_MHz": {"HSE06": -3.31, "DD-PBE0": -3.3, "r²SCAN": -3.2, "PBEsol": -3.24}, "η_in_HSE06": 0.68}, {"nucleus": "¹⁷O", "count": 1, "place_Å": "1.59 1.42 -0.68", "from_the_nearest_atom_with_the_most_spin_Å": 2.47, "neighbours": "1 Hf at 1.98 Å and 1 Zr at 2.04 Å", "spin_on_each_atom": {"HSE06": 0.043, "DD-PBE0": 0.043, "r²SCAN": 0.043, "PBEsol": 0.044}, "spin_in_its_sphere_in_HSE06": {"s": 0.005, "p": 0.025}, "isotropic_a_MHz": {"HSE06": -44.5, "DD-PBE0": -43.7, "r²SCAN": -45.3, "PBEsol": -37.9}, "core's_part_of_a_in_HSE06_MHz": 3.67, "axial_b_MHz": {"HSE06": -5.41, "DD-PBE0": -5.46, "r²SCAN": -5.52, "PBEsol": -5.37}, "principal_values_in_HSE06_MHz": [-55.4, -39.2, -39.0], "axis_of_b_in_HSE06": "0.83 0.44 -0.34", "quadrupole_coupling_eQVzz/h_MHz": {"HSE06": 1.29, "DD-PBE0": 1.26, "r²SCAN": 1.2, "PBEsol": 1.11}, "η_in_HSE06": 0.84}, {"nucleus": "¹⁷⁷Hf", "count": 1, "place_Å": "-2.85 3.05 0.16", "from_the_nearest_atom_with_the_most_spin_Å": 3.39, "neighbours": "7 O at 2.05 to 2.25 Å", "spin_on_each_atom": {"HSE06": 0.003, "DD-PBE0": 0.003, "r²SCAN": 0.004, "PBEsol": 0.004}, "spin_in_its_sphere_in_HSE06": {"d": 0.003}, "isotropic_a_MHz": {"HSE06": 2.87, "DD-PBE0": 3.02, "r²SCAN": 2.56, "PBEsol": 3.16}, "axial_b_MHz": {"HSE06": 0.41, "DD-PBE0": 0.42, "r²SCAN": 0.4, "PBEsol": 0.47}, "principal_values_in_HSE06_MHz": [3.69, 2.6, 2.32], "axis_of_b_in_HSE06": "0.84 -0.33 -0.42"}, {"nucleus": "⁹¹Zr", "count": 1, "place_Å": "-0.55 3.07 2.74", "from_the_nearest_atom_with_the_most_spin_Å": 3.28, "neighbours": "7 O at 2.03 to 2.28 Å", "spin_on_each_atom": {"HSE06": 0.004, "DD-PBE0": 0.004, "r²SCAN": 0.004, "PBEsol": 0.005}, "spin_in_its_sphere_in_HSE06": {"s": 0.001, "d": 0.002}, "isotropic_a_MHz": {"HSE06": -2.75, "DD-PBE0": -2.82, "r²SCAN": -2.73, "PBEsol": -4.0}, "axial_b_MHz": {"HSE06": -0.47, "DD-PBE0": -0.48, "r²SCAN": -0.48, "PBEsol": -0.61}, "principal_values_in_HSE06_MHz": [-3.68, -2.54, -2.04], "axis_of_b_in_HSE06": "0.67 -0.63 0.40", "quadrupole_coupling_eQVzz/h_MHz": {"HSE06": -23.3, "DD-PBE0": -23.3, "r²SCAN": -22.8, "PBEsol": -23.0}, "η_in_HSE06": 0.82}], "agreement_between_methods": {"about": "Each is against HSE06. The overlap is 1 − Σ|s − s′|/Σ(|s| + |s′|) over all atoms, and is 1 where their spins are the same. The counts and the mean are over the shells above that have a principal value of 5 MHz or more in HSE06, and the mean is of the changes' sizes, in the principal value whose axis lies nearest to that of HSE06's largest. DD-PBE0 has nearly HSE06's share of exact exchange in this host, so their agreement is little test.", "DD-PBE0": {"overlap_of_the_atoms'_spins": 0.99, "shells_with_the_same_sign_of_a": "6 of 6", "same_strongest_shell": true, "mean_change_in_the_largest_principal_value_percent": 1}, "r²SCAN": {"overlap_of_the_atoms'_spins": 0.98, "shells_with_the_same_sign_of_a": "6 of 6", "same_strongest_shell": true, "mean_change_in_the_largest_principal_value_percent": 3}, "PBEsol": {"overlap_of_the_atoms'_spins": 0.93, "shells_with_the_same_sign_of_a": "6 of 6", "same_strongest_shell": true, "mean_change_in_the_largest_principal_value_percent": 8}}, "host_crystal": {"space_group": "Pc", "primitive_cell_Å": ["0.0000 5.0511 0.0000", "-0.0077 0.0000 5.0781", "5.2654 0.0000 -0.0080"], "supercell_matrix": [[-2, 1, -1], [1, -2, -1], [-1, -2, 1]], "nearest_image_Å": 12.5}, "run_times": ["a rough start in PBEsol or PBEsol+U, an HSE06 relaxation, and the couplings in HSE06 and then in the three other methods, in VASP (145 atoms): 9,909 s on 16 vCPUs (AMD EPYC)."]}